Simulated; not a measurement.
{"what": "Modifying a surface, as before an etch: added HCl, on bare β-Si₃N₄(10-10)", "coverage": "2 HCl molecules in the cell, which is 1.5 per nm², or 1/3 for each (1×1) cell of the unreconstructed face", "series": "The coverage changes, through 1, 2, 3, 4, 6 and 9 in the cell.", "method": "Plane-wave PAW DFT in our DFT code, with a smooth cutoff centred on 570 eV, a Γ-centred 2×2 mesh, a dipole correction, and Gaussian smearing of 0.02 eV, extrapolated to zero. Slabs and gases were relaxed in r²SCAN+rVV10. RPBE, rev-vdW-DF2 and HSE06 are single points on the r²SCAN+rVV10 structures and lattice, and of those only rev-vdW-DF2 has dispersion. The cell keeps the untreated lattice, so a modified layer can be strained. Energies have no zero-point, thermal or spin–orbit terms, and none is a barrier. Each slab's energy had a search for lower electronic states, spin-polarised ones included (a lighter one in HSE06). Each gas is the lowest of a few shapes, in each functional's own lowest spin, which needn't be the measured ground state.", "starting_surface": "H₁₂N₄₈Si₃₆, over 132.4 Å². The slab was cut from the bulk crystal, with six planes of Si. Its lowest layers are held at the bulk's places, and their cut bonds are capped with H. Its top was annealed with the learned potential PET-MAD-S 1.6, and r²SCAN+rVV10 then chose among several forms. This is the cleaved face, on which half of the threefold Si atoms have sunk towards a fourth N. It has states in the gap.", "search": "Basin hopping with short anneals, on the learned potentials PET-MAD-XS and PET-MAD-S (1.6), which have no spin, tried 5,164 structures, with the added atoms on the surface, in its bonds and beneath it. From the lowest, 200 more were tried on another learned potential. The lowest structures with other added elements were also tried here, first on a learned potential. The surface's own atoms could move, but none was added or lost. A structure didn't count if a molecule had come off (but for a hydride that hydrogen bonds hold), if two like added atoms had bonded, if one lay among the held atoms, or if it stood over 6 Å above the starting top. DFT calculated 20 of them and relaxed 20, with PET-MAD-S choosing the optimiser's steps. The lowest in this cell needn't be the real surface's form, nor one that it can reach.", "known_errors": "This surface's values haven't been checked against measurements. On elemental metals, r²SCAN+rVV10 overbound 14 measured adatoms by a mean 12% of their bonds (0.41 eV), and RPBE erred by 5%. Against nine measured enthalpies of reactions among main-group gases, the bare electronic energies were off by a mean 2% (0.16 eV) in r²SCAN+rVV10, 8% in RPBE, 5% in rev-vdW-DF2 and 2% in HSE06. Against four of tungsten's fluorides, which also lack spin–orbit coupling, r²SCAN+rVV10 overbound by a mean 7% (0.9 eV). Removal energies haven't been checked against measurements, and aren't etch rates. They can jump by several eV between coverages, with how well the hole heals. Of about 1,600 whose remaining atoms another calculation also reached, a fifth were over 10% lower with the rest in its lowest known form. RPBE's removal energies can be far below the others'. In one test each on Si, TiN and HfO₂, relaxing the slabs in RPBE at its own volume raised them by 1, 5 and 19% (up to 0.65 eV), which closed under a fifth of that difference. A second search, twice as hard and from another seed, ended over 0.05 eV a cell above or below the first in 3 of 78 plain overlayers, and in 33 of 76 rebuilt layers. Those 33 differed by a median 3% of the mean reaction energy (0.04 eV), and four by over 10%. On the same structures and one k-point, VASP differed from our DFT code by a mean 0.7% in both 173 reaction energies (0.01 eV) and 100 removal energies (0.03 eV). Lower structures can still have been missed. A rebuilt layer's shift of levels depends on the structure that its search ended in, which all the methods share. In 76 such layers a second search moved it by a mean 22% (0.24 eV) in r²SCAN+rVV10, and by up to 2 eV, with a change of sign. It moved 78 plain overlayers' shifts by a mean 4%, and seven of those by 0.05 to 0.5 eV.", "lowest_structure_in_r²SCAN+rVV10": "Back bonds broken in the cell: 3. Added atoms that lie beneath a neighbour, other than H on N, O or a halogen: 0. Still whole: 0 of the 2 HCl.", "reaction_energies_eV (negative is downhill)": [{"reaction": "HCl(g) → HCl(surface, split or whole)", "mean_from_the_starting_surface": {"r²SCAN+rVV10": -4.37, "RPBE": -3.73, "rev-vdW-DF2": -4.08, "HSE06": -4.22}, "methods_on_its_sign": "they agree", "mean_from_1_to_2_in_the_cell": {"r²SCAN+rVV10": -4.49, "RPBE": -3.82, "rev-vdW-DF2": -4.18, "HSE06": -4.33}}], "the_modified_layer": {"about": "All in r²SCAN+rVV10, as means over each group. For the surface's own atoms, two numbers are the values before and after the modification. Bonds are judged by distance. A back bond joins two of the starting surface's atoms, other than H and terminal groups, and counts as broken once it's 25% longer or another atom has gone into it. ICOHP (more negative for a stronger covalent bond, and not a bond energy) and the bond order ICOBI come from our DFT code's own, still provisional projection, and compare only between bonds of the same elements. Bader's charges are left out where their basins are in doubt. Löwdin's depend on the projection, and show only trends.", "added_atoms": [{"atoms": "2 Cl, bonded to 1 Si", "height_over_those_Å": 2.04, "Bader_charge_e": -0.79, "Löwdin_charge_e": -0.23, "Cl–Si": {"length_Å": 2.041, "ICOHP_eV": -7.83, "ICOBI": 0.89}}, {"atoms": "2 H, bonded to 1 N", "height_over_those_Å": 0.75, "Bader_charge_e": 0.45, "Löwdin_charge_e": 0.35, "H–N": {"length_Å": 1.016, "ICOHP_eV": -8.61, "ICOBI": 0.82}}], "lowest_and_highest_added_atom_over_the_starting_top_Å": [0.7, 2.47], "mean_distance_to_the_nearest_like_added_atom_Å": {"H": 7.29, "Cl": 5.81}, "the_surface's_atoms": [{"atoms": "2 N, bonded to 1 H of the added atoms", "rise_Å": -0.04, "Bader_charge_e": [-2.28, -2.04], "change_of_Löwdin_charge_e": 0.05, "back_bonds_an_atom": {"before": 2.0, "kept": 2.0}, "kept_back_bonds": {"to": "Si", "length_Å": [1.614, 1.69], "ICOHP_eV": [-10.63, -8.65], "ICOBI": [1.145, 0.843]}}, {"atoms": "2 Si, bonded to 1 Cl of the added atoms", "rise_Å": 0.5, "Bader_charge_e": [3.12, 3.19], "change_of_Löwdin_charge_e": -0.1, "back_bonds_an_atom": {"before": 3.0, "kept": 3.0}, "kept_back_bonds": {"to": "N", "length_Å": [1.644, 1.719], "ICOHP_eV": [-9.75, -8.09], "ICOBI": [1.032, 0.792]}}], "broken_back_bonds_in_the_cell": 3}, "levels_eV": {"about": "The edges are the highest filled and lowest empty levels on the mesh, from the vacuum over the top face. The whole slab's are often states of its untreated back, so the upper half's take only levels with a third or more of their weight above about the starting slab's middle, and can jump by 1 eV or more as a level crosses that share. They are a thin slab's, which may be surface states, and aren't the bulk's ionisation energy or electron affinity.", "edges": {"r²SCAN+rVV10": {"before": {"whole_slab": [-5.14, -3.24], "upper_half": [-5.14, -3.24]}, "after": {"whole_slab": [-5.36, -2.98], "upper_half": [-5.36, -2.98]}}, "HSE06": {"before": {"whole_slab": [-5.7, -2.94], "upper_half": [-5.7, -2.94]}, "after": {"whole_slab": [-5.95, -2.72], "upper_half": [-5.95, -2.72]}}}, "rise_of_the_vacuum_level_over_the_held_atoms'_potential": {"r²SCAN+rVV10": -0.43, "RPBE": -0.38, "rev-vdW-DF2": -0.42, "HSE06": -0.43}}, "other_structures": {"others_that_r²SCAN+rVV10_relaxed_to_within_0.01_to_0.2_eV_a_cell": 5}, "structure": {"about": "Relaxed in r²SCAN+rVV10, in Cartesian Å, and without its 36 deepest atoms.", "cell": [[11.558, 0.0, 0.0], [-1.572, 11.451, 0.0], [0.0, 0.0, 26.0]], "added": ["Cl 9.98 1.49 10.85", "Cl 5.61 5.30 10.85", "H 6.37 9.46 9.09", "H 2.45 2.80 9.08"], "others": ["Si 10.04 1.58 8.81", "Si 5.69 5.38 8.81", "N 4.13 1.48 8.39", "N 4.82 10.95 8.39", "N 9.10 7.19 8.38", "N -0.19 5.21 8.38", "N 6.94 9.10 8.34", "N 2.00 3.33 8.33", "N 0.13 1.28 8.33", "N 5.16 6.97 8.33", "N 2.94 8.89 8.30", "N 0.77 10.79 8.30", "N 9.52 3.13 8.28", "N 7.29 5.07 8.28", "Si 1.32 9.23 8.21", "Si 3.56 7.35 8.15", "Si -0.85 11.19 8.15", "Si 7.92 3.54 8.14", "N 9.03 0.41 8.13", "N 4.65 4.23 8.13", "N 0.25 8.01 8.09", "N 6.83 2.31 8.07", "N 2.46 6.13 8.06", "N 9.64 9.95 8.06", "Si 7.33 0.65 7.71", "Si 5.12 2.58 7.71", "Si 0.72 6.34 7.69", "Si 10.09 8.26 7.69", "Si 7.96 10.28 7.67", "Si 3.01 4.51 7.67", "Si 8.31 6.21 7.36", "Si 10.52 4.28 7.36", "Si 3.37 0.51 7.34", "Si 3.97 10.06 7.34", "Si 1.08 2.37 7.30", "Si 6.12 8.05 7.30", "N 2.05 1.22 6.38", "N 4.86 8.85 6.38", "N 9.24 5.05 6.38", "N 2.71 10.81 6.37", "N 7.13 7.05 6.35", "N -0.05 3.23 6.35", "N 7.86 10.13 5.94", "N 2.87 4.41 5.94", "N 5.06 2.51 5.94", "N 7.26 0.60 5.94", "N 0.71 6.35 5.93", "N 10.08 8.26 5.93", "Si 6.14 1.52 5.00", "Si 6.75 11.06 5.00", "Si 3.95 3.42 5.00", "Si 8.94 9.15 5.00", "Si -0.43 7.24 5.00", "Si 1.76 5.33 5.00", "Si 2.61 10.73 4.63", "Si 4.80 8.82 4.63", "Si 2.00 1.19 4.63", "Si 6.99 6.91 4.63", "Si 9.18 5.00 4.63", "Si -0.19 3.10 4.63"]}, "beyond_DFT": {"method": "The RPA is exact exchange and the random-phase approximation's correlation on PBEsol's orbitals, in our DFT code, as single points without spin on the r²SCAN+rVV10 structures, and rSE adds renormalised single excitations. The slabs have one shifted k-point, or 2×2 where that needed a large correction, and 10 Å or more of vacuum, and the response a cutoff of 200 eV, with our DFT code's own corrections for the mesh and that cutoff. A 2×2 mesh moved three such energies by at most 2%, and six with large corrections by 1 to 22% (about 0.02 eV at most). 400 eV moved three on Si(100) by about 1%. These values haven't been checked against measurements.", "k_mesh": "1×1", "reaction": "HCl(g) → HCl(surface, split or whole)", "mean_from_the_starting_surface_eV": {"RPA": -4.18, "RPA+rSE": -4.09}}, "run_times": ["r²SCAN+rVV10 relaxation of the starting surface in our DFT code, with other functionals' single points (96 atoms): 328 s on 16 vCPUs (AMD EPYC).", "r²SCAN+rVV10 relaxations of a gas in our DFT code, with other functionals' single points (2 atoms): 291 s on 8 vCPUs (AMD EPYC).", "relaxations with the treatment undone, on the learned potential PET-MAD-S (1.6): 25 s on 16 vCPUs (AMD EPYC 9755).", "HSE06 single points in our DFT code, from r²SCAN+rVV10's states, 2 runs (96 to 100 atoms): 635 to 725 s each on 32 vCPUs (AMD EPYC 9755, Intel Xeon).", "basin hopping on the learned potentials PET-MAD-XS and PET-MAD-S (1.6), 2 runs (100 atoms): 1,036 to 1,282 s each on 16 vCPUs (AMD EPYC).", "random changes to structures, with no calculation: 9 s on 4 vCPUs (AMD EPYC).", "relaxations with a learned potential, and not DFT, 3 runs (100 atoms): 1 to 23 s each on one shared H100.", "r²SCAN+rVV10 relaxations of a coverage's candidates in our DFT code, with other functionals' single points (100 atoms): 4,174 s on 16 vCPUs (Intel Xeon).", "a look for atoms to remove, on the learned potential PET-MAD-S (1.6): 2 s on 16 vCPUs (AMD EPYC).", "the RPA on PBEsol's orbitals, in our DFT code, 3 runs (2 to 100 atoms): 12 to 45 s each on one H100."]}